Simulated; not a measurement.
{"reaction": "Nb(OiPr)5 → NbH(OiPr)4 + Me2CO", "what": "β-Hydride elimination from OiPr in pentaisopropoxoniobium, in the gas", "ligands": {"OiPr": "isopropoxo"}, "about": "Each species is calculated as one uncharged molecule in vacuum, in its lowest form found, whatever its form in a real solid, liquid or vapour. Molecules are chosen to fill series, and some have never been made.", "series": ["β-Hydride elimination from OiPr in M(OiPr)5, in the gas", "β-Hydride elimination from X in NbX5, in the gas"], "method": {"program": "The DFT code, in Gaussian basis sets, with all electrons and scalar relativity (X2C).", "structures": "Shapes, conformers and spins were searched with the learned potential OrbMol-v2. The lowest few of each spin were then relaxed in PBE0-D3(BJ), which also gave the harmonic vibrations. That used x2c-TZVPPall on C and H, and the energies' basis on other atoms.", "energies": "Single points on those structures, each with a search for lower electronic states, in x2c-TZVPPall (quadruple zeta from K on) with added diffuse functions, and with no counterpoise correction. Open shells are unrestricted, and so is a singlet where that lowers it. Each species has the spin that is lowest in ωB97M-V, which is the main method. ωB97M(2) is a double hybrid.", "thermal_terms": "An ideal gas at 1 bar, of rigid rotors with PBE0-D3(BJ)'s unscaled harmonic vibrations. The entropy of modes under about 100 cm⁻¹ is damped by Grimme's formula. Only one conformer counts, so entropies and free energies of floppy molecules are rough. All the methods share these terms, and the spin–orbit shift.", "charges_and_bond_orders": "Intrinsic charges and spin populations come from the DFT code's own form of intrinsic atomic orbitals, and bond orders are Wiberg–Mayer indices in similar orbitals.", "spin_orbit_coupling": "Its shift is that of self-consistent two-component PBE0, in a triple-zeta basis with spin–orbit core potentials on heavy atoms. A light degenerate radical has its first-order lowering instead, and a free F, Cl or Br atom has its hydride's shift plus that lowering (an atom's from the DFT code's built-in PBE atom)."}, "check_against_measurements": "This kind of step is unchecked, as the check had no such case. On 16 measured enthalpies of reductive elimination (of H2, CH4, SiH4 or a halogen, mostly from groups 13 and 14), ωB97M-V is off by a mean of 11 kJ/mol (3.7%), and passes the marks that were set beforehand.", "check_of_the_search": "Of 139 random reactions that were searched again, with 2.5 times the effort and other random starts, 0 of 263 species and 2 of 32 saddles came out over 4 kJ/mol lower. The largest fall in a barrier was 41 kJ/mol (13%). The reaction enthalpies moved by a mean of 0.1 kJ/mol (0.04%). That leaves out 1 whose repeat hadn't ended.", "products_less_reactants": {"enthalpy_at_298_K_kJ_per_mol": {"ωB97M-V": 170.5, "PBE0-D3(BJ)": 172.6, "r²SCAN-D4": 174.5, "ωB97M(2)": 175.8}, "agreement": "The 4 values agree on its sign. They span 5 kJ/mol, or 3% of ωB97M-V's.", "its_parts_kJ_per_mol": {"ωB97M-V electronic energy": 187.8, "spin–orbit shift": -0.1, "PBE0-D3(BJ) zero-point energy": -18.8, "heating to 298 K": 1.6}, "PBE0-D3(BJ)_entropy_at_298_K_J_per_mol_K": 194, "ωB97M-V_Gibbs_energy_at_1_bar_kJ_per_mol": {"298 K": 113, "500 K": 72, "700 K": 32}, "D3(BJ)_dispersion's_part_of_PBE0's_value_kJ_per_mol": 24.4}, "barrier": {"path": "One step, in the reactant's spin, in which a hydrogen moves from the ligand's β carbon to the centre, through a four-membered ring. No other mechanism was searched, and one may be faster.", "search": "It's the lowest found in 48 tries with the learned potential OrbMol-v2, refined in PBE0-D3(BJ). It was followed downhill to both sides in PBE0-D3(BJ) too. ", "check_against_measurements": "This reaction counts as unchecked, as the check had too few cases like it. A check on 9 measured activation energies (of β-hydride elimination from alkyls of B, Al and Ga, and of the decay of SiH4, Si2H6 and GeH4) missed its marks, as only 5 gave a saddle in PBE0. With ωB97M-V added for such saddles, 9 of the same cases give one, and ωB97M-V is off by a mean of 10 kJ/mol (6.3%), and most on Si2H6, whose saddle lies under its products. Its changes between like molecules are 83% off, and too few are clear for a verdict.", "notes": ["In enthalpy the saddle lies below the separate products, so parting those takes more than this barrier."], "from_the_separate_reactants_to_the_saddle_without_tunnelling": {"enthalpy_at_298_K_kJ_per_mol": {"ωB97M-V": 146.3, "PBE0-D3(BJ)": 154.5, "r²SCAN-D4": 148.0, "ωB97M(2)": 153.4}, "agreement": "The 4 values agree on its sign. They span 8 kJ/mol, or 6% of ωB97M-V's.", "its_parts_kJ_per_mol": {"ωB97M-V electronic energy": 161.4, "spin–orbit shift": 0.0, "PBE0-D3(BJ) zero-point energy": -14.1, "heating to 298 K": -0.9}, "PBE0-D3(BJ)_entropy_at_298_K_J_per_mol_K": -17, "ωB97M-V_Gibbs_energy_at_1_bar_kJ_per_mol": {"298 K": 151, "500 K": 154, "700 K": 155}, "D3(BJ)_dispersion's_part_of_PBE0's_value_kJ_per_mol": -4.8}, "saddle_in_PBE0-D3(BJ)": {"imaginary_wavenumber_cm⁻¹": 83, "breaking": [{"bond": "C–H", "length_Å": 2.207, "order": 0.07}, {"bond": "Nb–O", "length_Å": 2.393, "order": 0.21}], "forming": [{"bond": "Nb–H", "length_Å": 1.826, "order": 0.66}], "moving_hydrogen's_intrinsic_charge_e": -0.32, "centre's_intrinsic_charge_e": 1.62, "atoms_Å": "Nb 0.000 0.000 0.000; C 0.415 1.639 3.352; C 0.834 2.254 2.030; C 0.543 3.742 1.982; O 0.169 1.625 0.972; H 0.632 0.571 3.366; H 0.943 2.118 4.180; H -0.659 1.766 3.502; H 1.914 2.093 1.900; H 1.083 4.268 2.772; H 0.835 4.167 1.020; H -0.527 3.916 2.116; C 1.791 -3.161 0.594; C 1.302 -2.798 -0.796; C 0.569 -3.947 -1.464; O 0.460 -1.683 -0.767; H 2.505 -3.987 0.544; H 0.956 -3.468 1.226; H 2.278 -2.304 1.060; H 2.179 -2.548 -1.409; H 0.217 -3.650 -2.453; H -0.298 -4.238 -0.867; H 1.222 -4.815 -1.571; C 2.902 2.251 -0.883; C 2.285 1.075 -1.568; C 3.213 0.029 -2.101; O 1.089 1.062 -1.848; H 3.680 1.942 -0.186; H 2.138 2.834 -0.378; H 3.374 2.870 -1.654; H 1.800 0.018 0.307; H 2.649 -0.763 -2.585; H 3.885 0.499 -2.825; H 3.829 -0.376 -1.298; C -3.054 -1.696 1.357; C -1.600 -2.003 1.656; C -1.390 -2.499 3.072; O -0.827 -0.840 1.470; H -3.429 -0.940 2.049; H -3.160 -1.313 0.341; H -3.665 -2.595 1.458; H -1.249 -2.766 0.948; H -0.333 -2.697 3.256; H -1.951 -3.420 3.244; H -1.728 -1.747 3.787; C -1.612 -0.293 -3.442; C -1.767 0.858 -2.467; C -3.183 1.398 -2.427; O -1.417 0.435 -1.176; H -0.587 -0.664 -3.427; H -1.857 0.026 -4.457; H -2.279 -1.113 -3.164; H -1.085 1.665 -2.760; H -3.479 1.775 -3.408; H -3.880 0.609 -2.135; H -3.261 2.210 -1.704"}}, "rates": {"method": "Transition-state theory for this one path, with no tunnelling or recrossing. It's capped where the step or its reverse would outrun the collisions of hard spheres 5 Å across. It's the forward rate alone, in the high-pressure limit, so a small molecule at a reactor's pressure can be far slower, and a surface far faster. The rates aren't checked against measurements, and an error of 10 kJ/mol changes one 8-fold at 300 °C. The methods share their entropies, whose error can be tenfold too, and isn't in the spread.", "200 °C": {"log10_of_the_rate_per_s": {"ωB97M-V": -3.9, "PBE0-D3(BJ)": -4.8, "r²SCAN-D4": -4.1, "ωB97M(2)": -4.7}, "spread_across_methods_in_powers_of_ten": 0.9, "in_ωB97M-V": {"set_by": "the saddle", "ΔH_kJ_per_mol": 146, "log10_of_the_prefactor_of_exp(−ΔH/RT)_per_s": 12.2}}, "300 °C": {"log10_of_the_rate_per_s": {"ωB97M-V": -1.0, "PBE0-D3(BJ)": -1.7, "r²SCAN-D4": -1.1, "ωB97M(2)": -1.6}, "spread_across_methods_in_powers_of_ten": 0.7, "in_ωB97M-V": {"set_by": "the saddle", "ΔH_kJ_per_mol": 146, "log10_of_the_prefactor_of_exp(−ΔH/RT)_per_s": 12.3}}, "400 °C": {"log10_of_the_rate_per_s": {"ωB97M-V": 1.1, "PBE0-D3(BJ)": 0.5, "r²SCAN-D4": 1.0, "ωB97M(2)": 0.6}, "spread_across_methods_in_powers_of_ten": 0.6, "in_ωB97M-V": {"set_by": "the saddle", "ΔH_kJ_per_mol": 146, "log10_of_the_prefactor_of_exp(−ΔH/RT)_per_s": 12.4}}}, "species": [{"species": "Nb(OiPr)5", "name": "pentaisopropoxoniobium", "formula": "C15H35NbO5", "spin": "singlet", "starts_relaxed": {"by the learned potential": 64, "by DFT, until clearly higher": 2}, "in_PBE0-D3(BJ)": {"bonds_to_the_centre": [{"ligand": "OiPr", "count": 1, "distances_Å": {"Nb–O": 1.906}, "bond_order": 0.9, "relaxed_force_constant_N_per_m": 309, "ligand's_intrinsic_charge_e": -0.37}, {"ligand": "OiPr", "count": 2, "distances_Å": {"Nb–O": 1.918}, "bond_order": 0.87, "relaxed_force_constant_N_per_m": 294, "ligand's_intrinsic_charge_e": -0.39}, {"ligand": "OiPr", "count": 2, "distances_Å": {"Nb–O": 1.891}, "bond_order": 0.95, "relaxed_force_constant_N_per_m": 351, "ligand's_intrinsic_charge_e": -0.33}], "angles_degrees": {"O–Nb–O": [83, 89, 90, 93, 96, 117, 127, 170]}, "centre's_charge_e": {"intrinsic": 1.79, "Bader": 2.86}, "dipole_moment_D": 0.69, "highest_filled_level_eV": -7.43, "orbital_gap_eV": 6.61, "zero_point_energy_kJ_per_mol": 1289.0, "entropy_at_298_K_J_per_mol_K": 805, "strongest_harmonic_infrared_bands_[cm⁻¹,km/mol]": [[1023, 766], [1151, 388], [1170, 293], [1188, 377], [3131, 353]], "atoms_Å": "Nb 0.000 0.000 0.000; C -1.946 2.972 -1.908; C -1.210 2.778 -0.598; C -0.481 4.031 -0.156; O -0.277 1.734 -0.741; H -1.246 3.252 -2.698; H -2.698 3.759 -1.817; H -2.449 2.050 -2.204; H -1.929 2.489 0.179; H -1.183 4.856 -0.013; H 0.042 3.856 0.786; H 0.254 4.327 -0.907; C -1.512 -3.195 -2.231; C -0.397 -2.758 -1.302; C 0.010 -3.853 -0.334; O -0.827 -1.632 -0.576; H -1.788 -2.382 -2.905; H -1.203 -4.053 -2.832; H -2.395 -3.475 -1.653; H 0.480 -2.479 -1.899; H 0.355 -4.738 -0.872; H 0.816 -3.507 0.314; H -0.839 -4.136 0.292; C -3.181 -0.402 2.689; C -2.871 -0.385 1.205; C -3.941 0.336 0.407; O -1.624 0.214 0.995; H -3.234 0.618 3.077; H -4.138 -0.893 2.878; H -2.406 -0.939 3.238; H -2.800 -1.419 0.837; H -4.040 1.371 0.744; H -3.688 0.339 -0.654; H -4.908 -0.158 0.527; C 3.086 0.860 -2.445; C 2.026 -0.225 -2.482; C 0.992 0.024 -3.566; O 1.408 -0.293 -1.228; H 3.804 0.663 -1.649; H 2.618 1.828 -2.257; H 3.622 0.908 -3.395; H 2.514 -1.191 -2.669; H 0.488 0.975 -3.385; H 1.467 0.059 -4.549; H 0.242 -0.768 -3.576; C 1.921 0.646 3.643; C 0.820 -0.121 2.941; C 0.727 -1.561 3.402; O 1.067 -0.095 1.549; H 1.741 0.674 4.719; H 1.968 1.671 3.273; H 2.887 0.171 3.463; H -0.142 0.375 3.122; H 0.513 -1.610 4.472; H -0.068 -2.083 2.866; H 1.669 -2.079 3.212"}}, {"species": "NbH(OiPr)4", "name": "hydridotetraisopropoxoniobium", "formula": "C12H29NbO4", "spin": "singlet", "starts_relaxed": {"by the learned potential": 48, "by DFT, until clearly higher": 2}, "in_PBE0-D3(BJ)": {"bonds_to_the_centre": [{"ligand": "H", "count": 1, "distances_Å": {"Nb–H": 1.774}, "bond_order": 0.8, "relaxed_force_constant_N_per_m": 169, "ligand's_intrinsic_charge_e": -0.28}, {"ligand": "OiPr", "count": 3, "distances_Å": {"Nb–O": 1.895}, "bond_order": 0.95, "relaxed_force_constant_N_per_m": 350, "ligand's_intrinsic_charge_e": -0.33}, {"ligand": "OiPr", "count": 1, "distances_Å": {"Nb–O": 1.876}, "bond_order": 1.01, "relaxed_force_constant_N_per_m": 386, "ligand's_intrinsic_charge_e": -0.29}], "angles_degrees": {"H–Nb–O": [79, 118], "O–Nb–O": [93, 94, 97, 123, 158]}, "centre's_charge_e": {"intrinsic": 1.59, "Bader": 2.66}, "dipole_moment_D": 1.73, "highest_filled_level_eV": -7.15, "orbital_gap_eV": 6.56, "zero_point_energy_kJ_per_mol": 1050.7, "entropy_at_298_K_J_per_mol_K": 703, "strongest_harmonic_infrared_bands_[cm⁻¹,km/mol]": [[1033, 627], [1171, 356], [1192, 300], [1743, 294], [3133, 302]], "atoms_Å": "Nb 0.000 0.000 0.000; H 1.256 -0.993 0.765; C 0.419 -3.291 -2.482; C 0.175 -2.990 -1.016; C -0.856 -3.917 -0.403; O -0.249 -1.660 -0.879; H 1.166 -2.612 -2.895; H 0.777 -4.315 -2.610; H -0.506 -3.176 -3.051; H 1.119 -3.095 -0.465; H -0.528 -4.956 -0.468; H -1.014 -3.670 0.647; H -1.809 -3.823 -0.930; C -3.913 -0.445 1.586; C -2.965 -0.600 0.416; C -3.507 0.027 -0.854; O -1.729 -0.009 0.763; H -4.102 0.613 1.782; H -4.865 -0.936 1.377; H -3.484 -0.889 2.485; H -2.787 -1.667 0.232; H -3.643 1.102 -0.715; H -2.819 -0.135 -1.686; H -4.470 -0.413 -1.121; C 1.591 0.631 -3.658; C 0.237 0.683 -2.981; C -0.650 1.775 -3.544; O 0.429 0.907 -1.599; H 2.204 -0.160 -3.225; H 2.113 1.581 -3.529; H 1.479 0.437 -4.727; H -0.260 -0.288 -3.105; H -0.174 2.749 -3.417; H -0.830 1.612 -4.608; H -1.612 1.794 -3.031; C 1.221 2.501 3.140; C 1.770 1.542 2.104; C 2.979 2.099 1.379; O 0.760 1.251 1.175; H 1.973 2.713 3.903; H 0.342 2.077 3.626; H 0.932 3.442 2.667; H 2.050 0.601 2.594; H 3.785 2.316 2.083; H 3.346 1.382 0.643; H 2.714 3.021 0.858"}}, {"species": "Me2CO", "name": "acetone", "formula": "C3H6O", "smiles": "CC(C)=O", "spin": "singlet"}], "run_times": ["search over shapes, conformers and spins, with the learned potential OrbMol-v2, 3 runs (10 to 56 atoms): 17 to 1,847 s each on 4 vCPUs (AMD EPYC, Intel Xeon).", "PBE0-D3(BJ) relaxations and vibrations, in the DFT code (56 atoms): 1,572 s on 32 vCPUs (AMD EPYC).", "single points in four functionals, with PBE0's charges and bond orders, in the DFT code, 2 runs (56 atoms): 447 to 513 s each on 32 vCPUs (AMD EPYC, Intel Xeon).", "PBE0-D3(BJ) relaxations and vibrations, in the DFT code (46 atoms): 1,330 s on 16 vCPUs (AMD EPYC).", "single points in four functionals, with PBE0's charges and bond orders, in the DFT code (46 atoms): 377 s on 16 vCPUs (AMD EPYC).", "PBE0-D3(BJ) relaxations and vibrations, in the DFT code (10 atoms): 15 s on 4 vCPUs (AMD EPYC).", "single points in four functionals, with PBE0's charges and bond orders, in the DFT code (10 atoms): 29 s on 4 vCPUs (AMD EPYC).", "PBE0 single points without and with spin–orbit coupling, in the DFT code, 3 runs (46 to 56 atoms): 48 to 109 s each on 16 vCPUs (AMD EPYC).", "PBE0 single points without and with spin–orbit coupling, in the DFT code (10 atoms): 5 s on 4 vCPUs (AMD EPYC).", "search for the saddle point, with the learned potential OrbMol-v2 (56 atoms): 5,638 s on 4 vCPUs (AMD EPYC).", "PBE0-D3(BJ) saddle search and vibrations, in the DFT code (56 atoms): 2,270 s on 32 vCPUs (Intel Xeon)."]}